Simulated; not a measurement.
{"formula": "Ca3Mn(SO4)2(OH)6·3H2O", "space_group": "P6_3/mmc", "property": "orbital make-up of the electronic states", "method": {"name": "r²SCAN+U (U = 1.7 eV on Mn), with Löwdin's projections of the states", "program": "our DFT code", "known_error": "In our tests on eleven compounds of Cr to Ni, VASP's U, which acts on other orbitals than our DFT code's, gave the d states 1 to 9 points more of the valence edge, in one made the lowest empty state another band's, and moved the d states' centre up by up to 0.4 eV and the anion's p down by up to 0.6 in the five where those were compared, while another choice of orbitals often changes a share by 10 to 60% of itself."}, "notes": ["Our DFT code projects the states on free atoms' orbitals, made orthogonal by Löwdin's method, and our own script averages over energy, so counts and shares are approximate.", "A shell's centre is the mean energy of the middle 80% of its filled states, over all its element's atoms, and its marks are the means around their 10% and 90% points. Its count includes its share of the bonds, so a formally empty shell has one too.", "What a shell has below the lowest energy that is counted, as in the 2s bands of N, O and F, is left out, so its count can be short.", "Energies are from the valence-band top, and states are counted down to −12 eV. A shell may have gaps between its marks, so its centre is a mean and needn't be a level. Weight in a distant band can pull a mark far out, and the centre too.", "The U lowers the filled states of the shell that it acts on and raises the empty ones, so these figures depend on its size.", "The shares of the highest filled and the lowest empty state are means over any states that are degenerate with them. Those within 0.3 eV can differ, since a flatter band nearby can outweigh that state.", "The rest of the states lies in shells that aren't named, such as most elements' outer s, or in no orbital, as between the atoms. Most metals' empty p shells aren't projected on, so their neighbours' counts and shares take in part of that weight.", "The empty d shell of Ca is projected on for the shares, and not for the counts.", "The d shell of Ca is wide enough to take in part of the neighbours' states, so its weight in the filled states can be too high.", "The remaining notes are on the crystal's structure and ground state.", "The crystal's relaxation began in space group P-62c with 70 atoms in the primitive cell, and ended within 0.03 Å of the higher symmetry of space group P6_3/mmc.", "In our tests on oxides, the gap in r²SCAN with a U missed measured ones by 0.5 eV on average, and was about as often too wide as too narrow.", "r²SCAN+U can choose the wrong magnetic order, or give one to a crystal that really has none."], "caution": "The crystal's structure or ground state is in some doubt; see the notes after the results.", "values": {"filled_shells": {"Mn 3d": {"electrons_per_atom": 4.8, "centre_eV": -3.39, "lower_mark_eV": -5.7, "upper_mark_eV": -1.1}, "H 1s": {"electrons_per_atom": 0.3, "centre_eV": -6.01, "lower_mark_eV": -7.1, "upper_mark_eV": -3.8}, "S 3p": {"electrons_per_atom": 1.2, "centre_eV": -5.9, "lower_mark_eV": -6.6, "upper_mark_eV": -3.6}, "O 2p": {"electrons_per_atom": 5.0, "centre_eV": -2.75, "lower_mark_eV": -6.4, "upper_mark_eV": -0.4}}, "shares_within_0.3_eV_of_the_valence_band_top_percent": {"O 2p": 97, "Mn 3d": 1, "Ca 3d": 1, "the rest": 1}, "shares_within_0.3_eV_of_the_conduction_band_bottom_percent": {"Mn 3d": 50, "O 2p": 42, "Ca 3d": 2, "H 1s": 1, "the rest": 6}, "shares_of_the_highest_filled_state_percent": {"O 2p": 99, "the rest": 1}, "shares_of_the_lowest_empty_state_percent": {"Mn 3d": 50, "O 2p": 40, "Ca 3d": 2, "H 1s": 1, "the rest": 6}}, "structure": {"cell": {"a": 8.484, "c": 10.794}, "sites": [["Ca", "6h", 0.1514, 0.3028, 0.25], ["Mn", "2a", 0, 0, 0], ["H", "12k", 0.156, 0.312, 0.5584], ["H", "12k", 0.4495, 0.899, 0.6808], ["S", "4f", "1/3", "2/3", 0.025], ["O", "4f", "1/3", "2/3", 0.6125], ["O", "6h", 0.5076, 0.0152, 0.25], ["O", "12k", 0.1017, 0.2034, 0.6105], ["O", "12k", 0.2381, 0.4762, 0.0683]], "relaxed_in": "r²SCAN+U (U = 1.7 eV on Mn)", "starting_structure": "a measured one from the Crystallography Open Database"}, "ground_state": {"method": "r²SCAN+U", "program": "our DFT code", "energy_above_hull_meV_per_atom": 0, "magnetic_order": "antiferromagnetic", "kind_of_order_is_decided_in_this_method": false}, "notes_on_the_results": {"notes": ["The remaining notes are on the crystal's structure and ground state.", "The magnetic order is undecided, since the lowest states are too close to rank with confidence.", "The gap depends on the order: in r²SCAN+U and on the same k-points, another state, with a net moment of 3.0 μB per formula unit, has a gap that is 0.18 eV narrower."]}, "run_times": {"this_property": ["Our DFT code, r²SCAN+U single point with density of states, 2 runs (70 atoms, 48 k-points, 384-point k-mesh for the density of states, spin-polarised): 2.7 to 3.5 min each on 16 vCPUs (AMD EPYC).", "Of these, the runs added for the analysis of the shells (methods run: r²SCAN+U) used 43 vCPU-minutes.", "Of these, the runs added for the analysis of the band edges (methods run: r²SCAN+U) used 56 vCPU-minutes.", "A calculation may also rest on runs that weren't added for it."]}}